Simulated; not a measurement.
{"series": "CH2NH*, on the clean faces of conductors", "what_changes": "the face", "about": "These values are gathered from the members' own records, and the series may have further members that aren't given here. A pair of members is compared in the methods that have both. The methods disagree on it if two put it in opposite orders, each by more than any stated margin, and it's otherwise too close to tell if one is within that margin. Signs are counted likewise. A percentage is null where the mean size is within the margin. Agreement between methods doesn't show that they're right.", "quantities": [{"quantity": "the energy of CH2NH(g) → CH2NH*, in eV", "methods_and_checks": ["Plane-wave PAW DFT. rev-vdW-DF2 made the structures and vibrations, from starts that learned potentials proposed, and r²SCAN+rVV10, optB88-vdW and RPBE are single points on those structures. optB88-vdW is close kin to rev-vdW-DF2, so their agreement shows little, and RPBE has no dispersion, so it binds large fragments too weakly. A star marks what is adsorbed. Each fragment is alone in its cell on a clean face, where a film that grows is crowded and rough. Energies are electronic, with no zero-point energy unless they say so. Against 9 binding energies of H, O and small molecules on Ru, Rh and Ir, derived from measurements, the mean absolute error was 0.33 eV (29% of the mean size) in rev-vdW-DF2, 0.49 (43%) in r²SCAN+rVV10, 0.33 (29%) in optB88-vdW and 0.29 (25%) in RPBE. In rev-vdW-DF2, all of them were too strong. RPBE's error is mostly that of NH₃ and two alkanes, which it binds too weakly or not at all. In rev-vdW-DF2, 7 differences between them of over 0.2 eV (0.61 on average) were 25% off, and 100% had the right sign. So rev-vdW-DF2 missed our pass mark (0.2 eV and 25%, with differences under 50% off and 85% right in sign). Trends between faces are barely tested. No measured case had a halogen, a precursor or a large ligand, or was on Mo or a compound."], "members": [{"member": "Al₃Sc(111)", "rev-vdW-DF2": -2.11, "r²SCAN+rVV10": -2.31, "optB88-vdW": -2.12, "RPBE": -1.31}, {"member": "Al₃Ta(110)", "rev-vdW-DF2": -1.58, "r²SCAN+rVV10": -1.67, "optB88-vdW": -1.58, "RPBE": -0.81}, {"member": "Al₃Ti(110)", "rev-vdW-DF2": -1.59, "r²SCAN+rVV10": -1.67, "optB88-vdW": -1.64, "RPBE": -0.81}, {"member": "C49-TiSi₂(021)", "note": "It moves an atom of the slab by 1.02 Å, so it doesn't simply lie on the face as that was cut.", "rev-vdW-DF2": -1.91, "r²SCAN+rVV10": -2.12, "optB88-vdW": -1.91, "RPBE": -1.09}, {"member": "C54-TiSi₂(111)", "rev-vdW-DF2": -1.77, "r²SCAN+rVV10": -1.94, "optB88-vdW": -1.72, "RPBE": -0.98}, {"member": "C54-TiSi₂(131)", "rev-vdW-DF2": -2.26, "r²SCAN+rVV10": -2.44, "optB88-vdW": -2.23, "RPBE": -1.48}, {"member": "Co(0001)", "rev-vdW-DF2": -1.53, "r²SCAN+rVV10": -1.7, "optB88-vdW": -1.41, "RPBE": -0.56}, {"member": "CoAl(110)", "rev-vdW-DF2": -2.01, "r²SCAN+rVV10": -2.37, "optB88-vdW": -1.87, "RPBE": -1.11}, {"member": "CoSi(100)", "rev-vdW-DF2": -1.98, "r²SCAN+rVV10": -2.24, "optB88-vdW": -1.91, "RPBE": -1.23}, {"member": "CoSi₂(110)", "rev-vdW-DF2": -1.94, "r²SCAN+rVV10": -2.16, "optB88-vdW": -2.0, "RPBE": -1.32}, {"member": "CoSi₂(111)", "rev-vdW-DF2": -1.62, "r²SCAN+rVV10": -1.9, "optB88-vdW": -1.58, "RPBE": -0.89}, {"member": "CsCl-type RuSi(110)", "rev-vdW-DF2": -1.26, "r²SCAN+rVV10": -1.39, "optB88-vdW": -1.19, "RPBE": -0.39}, {"member": "Cu(111)", "rev-vdW-DF2": -0.75, "r²SCAN+rVV10": -0.92, "optB88-vdW": -0.76, "RPBE": -0.18}, {"member": "D0₂₃-ZrAl₃(110)", "rev-vdW-DF2": -1.8, "r²SCAN+rVV10": -1.92, "optB88-vdW": -1.84, "RPBE": -1.08}, {"member": "HfN(100)", "rev-vdW-DF2": -1.98, "r²SCAN+rVV10": -2.45, "optB88-vdW": -2.14, "RPBE": -1.45}, {"member": "HfSi(210)", "rev-vdW-DF2": -1.88, "r²SCAN+rVV10": -2.02, "optB88-vdW": -1.86, "RPBE": -1.04}, {"member": "Ir(111)", "rev-vdW-DF2": -1.91, "r²SCAN+rVV10": -2.17, "optB88-vdW": -1.81, "RPBE": -1.0}, {"member": "IrAl(110)", "rev-vdW-DF2": -1.67, "r²SCAN+rVV10": -1.88, "optB88-vdW": -1.6, "RPBE": -0.83}, {"member": "IrSi(011)", "rev-vdW-DF2": -1.7, "r²SCAN+rVV10": -1.98, "optB88-vdW": -1.63, "RPBE": -0.96}, {"member": "MnP-type RhSi(011)", "rev-vdW-DF2": -1.5, "r²SCAN+rVV10": -1.69, "optB88-vdW": -1.48, "RPBE": -0.8}, {"member": "Mo(110)", "rev-vdW-DF2": -2.66, "r²SCAN+rVV10": -2.92, "optB88-vdW": -2.56, "RPBE": -1.77}, {"member": "Mo(111)", "rev-vdW-DF2": -2.38, "r²SCAN+rVV10": -2.62, "optB88-vdW": -2.33, "RPBE": -1.61}, {"member": "Mo(321)", "rev-vdW-DF2": -2.68, "r²SCAN+rVV10": -2.97, "optB88-vdW": -2.58, "RPBE": -1.85}, {"member": "Mo₃Si(110)", "rev-vdW-DF2": -1.7, "r²SCAN+rVV10": -1.78, "optB88-vdW": -1.65, "RPBE": -0.93}, {"member": "Mo₅Si₃(110)", "rev-vdW-DF2": -2.27, "r²SCAN+rVV10": -2.44, "optB88-vdW": -2.23, "RPBE": -1.39}, {"member": "NbSi₂(10-12)", "rev-vdW-DF2": -1.92, "r²SCAN+rVV10": -2.09, "optB88-vdW": -1.87, "RPBE": -1.13}, {"member": "Ni(111)", "rev-vdW-DF2": -1.35, "r²SCAN+rVV10": -1.62, "optB88-vdW": -1.24, "RPBE": -0.4}, {"member": "NiAl(100)", "rev-vdW-DF2": -2.84, "r²SCAN+rVV10": -3.07, "optB88-vdW": -2.89, "RPBE": -2.14}, {"member": "NiAl(110)", "rev-vdW-DF2": -1.18, "r²SCAN+rVV10": -1.38, "optB88-vdW": -1.22, "RPBE": -0.37}, {"member": "NiSi(010)", "rev-vdW-DF2": -2.48, "r²SCAN+rVV10": -2.87, "optB88-vdW": -2.43, "RPBE": -1.71}, {"member": "NiSi(111)", "rev-vdW-DF2": -2.44, "r²SCAN+rVV10": -2.77, "optB88-vdW": -2.39, "RPBE": -1.69}, {"member": "NiSi₂(111)", "rev-vdW-DF2": -1.42, "r²SCAN+rVV10": -1.57, "optB88-vdW": -1.45, "RPBE": -0.8}, {"member": "Ni₂Al₃(10-11)", "rev-vdW-DF2": -2.63, "r²SCAN+rVV10": -2.8, "optB88-vdW": -2.68, "RPBE": -2.03}, {"member": "Pt(111)", "rev-vdW-DF2": -1.57, "r²SCAN+rVV10": -1.91, "optB88-vdW": -1.46, "RPBE": -0.61}, {"member": "PtSi(011)", "rev-vdW-DF2": -2.01, "r²SCAN+rVV10": -2.35, "optB88-vdW": -1.99, "RPBE": -1.48}, {"member": "Rh(111)", "rev-vdW-DF2": -1.72, "r²SCAN+rVV10": -1.96, "optB88-vdW": -1.65, "RPBE": -0.81}, {"member": "RhAl(110)", "rev-vdW-DF2": -1.37, "r²SCAN+rVV10": -1.53, "optB88-vdW": -1.33, "RPBE": -0.54}, {"member": "Ru(0001)", "rev-vdW-DF2": -1.95, "r²SCAN+rVV10": -2.14, "optB88-vdW": -1.87, "RPBE": -1.05}, {"member": "Ru(10-11)", "rev-vdW-DF2": -2.44, "r²SCAN+rVV10": -2.7, "optB88-vdW": -2.31, "RPBE": -1.46}, {"member": "Ru(10-15)", "rev-vdW-DF2": -2.35, "r²SCAN+rVV10": -2.6, "optB88-vdW": -2.29, "RPBE": -1.63}, {"member": "RuAl(100)", "rev-vdW-DF2": -1.74, "r²SCAN+rVV10": -1.69, "optB88-vdW": -1.82, "RPBE": -1.18}, {"member": "RuAl(110)", "rev-vdW-DF2": -1.93, "r²SCAN+rVV10": -2.19, "optB88-vdW": -1.8, "RPBE": -1.04}, {"member": "ScSi(010)", "rev-vdW-DF2": -1.75, "r²SCAN+rVV10": -1.88, "optB88-vdW": -1.8, "RPBE": -1.14}, {"member": "TaSi₂(10-12)", "note": "It moves an atom of the slab by 1.27 Å, so it doesn't simply lie on the face as that was cut.", "rev-vdW-DF2": -2.04, "r²SCAN+rVV10": -2.23, "optB88-vdW": -2.07, "RPBE": -1.19}, {"member": "TiN(100)", "rev-vdW-DF2": -1.04, "r²SCAN+rVV10": -1.14, "optB88-vdW": -1.09, "RPBE": -0.47}, {"member": "TiSi(210)", "rev-vdW-DF2": -1.69, "r²SCAN+rVV10": -1.76, "optB88-vdW": -1.6, "RPBE": -0.77}, {"member": "Ti₅Si₃(0001)", "note": "It has no spin in r²SCAN+rVV10, which would make the slab a stronger magnet. Its energy includes rev-vdW-DF2's change with spin less the clean slab's, of -0.02 eV. It had the program's warning on its electronic state: unconfirmed state.", "rev-vdW-DF2": -2.83, "r²SCAN+rVV10": -3.0, "optB88-vdW": -2.73, "RPBE": -1.8}, {"member": "W(110)", "rev-vdW-DF2": -2.82, "r²SCAN+rVV10": -3.18, "optB88-vdW": -2.69, "RPBE": -1.95}, {"member": "ZrSi₂(021)", "rev-vdW-DF2": -1.94, "r²SCAN+rVV10": -2.15, "optB88-vdW": -1.91, "RPBE": -1.17}, {"member": "hexagonal MoSi₂(10-11)", "rev-vdW-DF2": -2.13, "r²SCAN+rVV10": -2.38, "optB88-vdW": -2.11, "RPBE": -1.33}, {"member": "tetragonal MoSi₂(110)", "rev-vdW-DF2": -2.16, "r²SCAN+rVV10": -2.39, "optB88-vdW": -2.09, "RPBE": -1.24}, {"member": "tetragonal MoSi₂(112)", "rev-vdW-DF2": -1.76, "r²SCAN+rVV10": -1.97, "optB88-vdW": -1.76, "RPBE": -1.12}, {"member": "tetragonal WSi₂(112)", "rev-vdW-DF2": -1.84, "r²SCAN+rVV10": -2.08, "optB88-vdW": -1.83, "RPBE": -1.2}, {"member": "β-Mo₂N(001)", "rev-vdW-DF2": -2.53, "r²SCAN+rVV10": -2.71, "optB88-vdW": -2.45, "RPBE": -1.49}, {"member": "γ-TiAl(110)", "rev-vdW-DF2": -1.64, "r²SCAN+rVV10": -1.77, "optB88-vdW": -1.6, "RPBE": -0.71}, {"member": "δ-Ni₂Si(100)", "rev-vdW-DF2": -1.55, "r²SCAN+rVV10": -1.8, "optB88-vdW": -1.48, "RPBE": -0.81}, {"member": "ε-TaN(10-11)", "rev-vdW-DF2": -3.33, "r²SCAN+rVV10": -3.66, "optB88-vdW": -3.31, "RPBE": -2.44}, {"member": "η₂-CuAl(001)", "rev-vdW-DF2": -2.18, "r²SCAN+rVV10": -2.2, "optB88-vdW": -2.29, "RPBE": -1.5}, {"member": "θ-CuAl₂(001)", "rev-vdW-DF2": -2.54, "r²SCAN+rVV10": -2.85, "optB88-vdW": -2.59, "RPBE": -1.89}, {"member": "θ-CuAl₂(101)", "rev-vdW-DF2": -1.67, "r²SCAN+rVV10": -1.87, "optB88-vdW": -1.71, "RPBE": -0.96}], "agreement": {"margin": 0.05, "all methods but RPBE": {"on_each_member's_sign": {"agree": 60, "disagree": 0}, "on_each_pair's_order": {"agree": 1502, "disagree": 55, "too_close_to_tell": 213}}, "all methods": {"on_each_member's_sign": {"agree": 60, "disagree": 0}, "on_each_pair's_order": {"agree": 1440, "disagree": 110, "too_close_to_tell": 220}}, "r²SCAN+rVV10 against rev-vdW-DF2": {"on_each_member's_sign": {"agree": 60, "disagree": 0}, "on_each_pair's_order": {"agree": 1572, "disagree": 23, "too_close_to_tell": 175}, "mean_difference": -0.212, "mean_absolute_difference_as_percent_of_the_mean_size": 10.9, "mean_absolute_difference_in_changes_between_members_as_percent_of_their_mean_size": 18.7}, "optB88-vdW against rev-vdW-DF2": {"on_each_member's_sign": {"agree": 60, "disagree": 0}, "on_each_pair's_order": {"agree": 1575, "disagree": 4, "too_close_to_tell": 191}, "mean_difference": 0.0298, "mean_absolute_difference_as_percent_of_the_mean_size": 3.1, "mean_absolute_difference_in_changes_between_members_as_percent_of_their_mean_size": 13.5}, "RPBE against rev-vdW-DF2": {"on_each_member's_sign": {"agree": 60, "disagree": 0}, "on_each_pair's_order": {"agree": 1514, "disagree": 57, "too_close_to_tell": 199}, "mean_difference": 0.785, "mean_absolute_difference_as_percent_of_the_mean_size": 40.2, "mean_absolute_difference_in_changes_between_members_as_percent_of_their_mean_size": 26.7}}}]}